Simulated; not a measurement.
{"material": "amorphous SiO₂/largely crystalline HfO₂ with an oxide layer of 75% Ga and 25% La", "family": "dipole layers between amorphous silica and largely crystalline hafnia", "design": {"dopant": "Ga", "codopant": "La", "share": 25}, "added_cations_1e14_per_cm2": {"Ga": 5.44, "La": 1.81}, "method": "Learned potentials made this structure. NEP89 quenched the two films, and PET-MAD relaxed them, and then, with every mass set to 25 u, melted the middle of the stack at 5000 K, held it at 3200 K for 4.5 ps, cooled it to 1400 K in 9 ps and then to 100 K, and relaxed it. r²SCAN at 500 eV (PAW, Γ point, dipole correction) then relaxed it for up to 12 steps, towards 0.12 eV/Å. Atoms tagged 0 stayed where the potentials put them, and those tagged 2 moved as one body. The undoped stacks' and crystalline oxides' values were calculated beforehand in the DFT code, with the same PAW files. A threshold shift is the vacuum step of a blank, which is the same stack with a layer of HfO₂, less this stack's.", "check_against_measurements": "This method missed its check: for six elements, differences between mean shifts were 0.32 V off, where 0.25 was allowed and predicting no change gives 0.44. That supports a large change's direction, and not its size. The other quantities are unchecked. No measured shift was compared for Ga.", "limits": "There is no silicon channel, gate metal or fixed charge, and the layer was put at the interface by hand. The potentials have no explicit long-range electrostatics. PET-MAD's energies favour large dipoles more than r²SCAN's do, so it probably exaggerates differences between layers. The slab's free faces can set its gap. The melt's height is fixed by an assumed volume for each oxide, which the added thickness mostly repeats.", "note": "This is one small glass. Its step scatters from glass to glass by 0.6 to 1.2 V, depending on the layer, so only the mean of many is a prediction. A state's shares are as the DFT code divides it among the atoms, and another division would give other shares.", "zero_of_the_shifts": "The blank only adds HfO₂ to HfO₂, which should shift nothing, yet its vacuum step lies 0.26 ± 0.05 V from that of the stack with no layer, for an unknown cause. So the zero of these shifts is unsure by about that much, and those from the blank were mostly more negative than the measured ones. This layer's mean shift is negative from the blank and positive from the stack with no layer, so the calculation doesn't show which way it moves a threshold.", "threshold_shift_of_all_cells_V": {"mean": -0.151, "standard_error": 0.07, "cells": 128, "mean_from_the_stack_with_no_layer": 0.114}, "r2SCAN": {"vacuum_step_hafnia_less_silica_eV": -1.215, "slab_gap_eV": 4.336, "highest_filled_state_shares": {"O": 0.94, "Si": 0.01, "Hf": 0.02, "Ga": 0.01, "La": 0.02}, "lowest_empty_state_shares": {"O": 0.45, "Si": 0.01, "Hf": 0.42, "Ga": 0.12, "La": 0.01}, "threshold_shift_V": -0.561, "largest_force_left_eV_per_angstrom": 0.084, "dopants": {"Ga": {"effective_coordination_number": 3.95, "oxygen_bond_angstrom": 1.865, "share_of_its_oxygens_on_Si": 0.29, "share_of_its_oxygens_on_Hf": 0.76}, "La": {"effective_coordination_number": 4.14, "oxygen_bond_angstrom": 2.367, "share_of_its_oxygens_on_Si": 0.67, "share_of_its_oxygens_on_Hf": 0.44}}, "Si_O_Si_bridges": 41, "oxygens_on_one_Si": 14, "O_O_bonds": 0}, "structure_from_the_learned_potentials": {"cell_angstrom": [10.5, 10.5, 29.0], "elements": "O O Si O Si Si Si O O O O Si O O O O O O O Si O Si O Si O Si Si O O Si O Si O O O O O Si O O Si O Si Si O O Si O O O O Si Si O O O Si O Si O O O O O O O O Si O Si Si O O O O O Hf O O Hf Hf Hf O O Hf O O O O O Hf O O Hf Hf Hf Hf O O O O O Hf O Hf O O O Hf O O O O O O O Hf Hf Hf Hf Hf O Hf Hf O O O O O O Hf O O Hf O O O Hf O O Hf O O O O Ga Ga Ga O O Ga La O La Ga O O O Ga O O O O O", "tags": "10101110010010010110101010010010010000111011101000000100111001110110001011212111111121122221121212111121122121122222111111212111111121111221111111111111111111111111", "positions_angstrom": [[3.548, 1.241, 9.88], [4.858, 1.587, 7.558], [4.99, 6.885, 9.429], [4.294, 5.002, 6.636], [8.854, 1.299, 10.906], [10.135, 10.482, 13.283], [1.803, 7.012, 13.565], [9.667, 4.363, 6.04], [8.791, 8.791, 8.184], [8.862, 5.322, 10.649], [9.619, 6.216, 7.704], [8.195, 3.984, 6.661], [4.141, 6.097, 10.574], [8.882, 0.385, 5.089], [7.023, 5.058, 6.305], [7.53, 3.808, 12.946], [2.601, 3.229, 5.824], [9.104, 2.814, 10.496], [6.673, 3.886, 10.417], [2.325, 1.642, 5.925], [2.526, 8.405, 13.898], [7.65, 1.052, 5.935], [2.953, 5.89, 13.102], [9.894, 7.629, 8.44], [9.491, 4.788, 15.685], [5.708, 5.776, 6.893], [1.197, 8.036, 6.164], [0.942, 6.995, 12.143], [0.794, 8.129, 7.762], [0.125, 5.529, 6.61], [5.851, 8.036, 10.229], [8.999, 10.402, 8.189], [2.305, 1.253, 7.528], [5.304, 2.339, 12.078], [0.942, 1.291, 5.182], [7.701, 0.554, 7.487], [5.988, 5.991, 8.48], [3.509, 1.893, 8.435], [5.126, 10.092, 11.78], [4.962, 7.502, 12.618], [4.283, 6.094, 12.194], [0.524, 9.231, 5.312], [5.858, 8.561, 11.769], [0.015, 3.514, 15.571], [9.666, 1.177, 12.314], [8.339, 3.732, 8.258], [0.692, 8.308, 11.194], [3.242, 3.494, 8.444], [4.696, 9.592, 7.001], [5.389, 7.23, 6.231], [7.774, 2.646, 5.882], [4.857, 0.524, 6.3], [4.173, 8.086, 6.908], [5.099, 4.748, 12.535], [3.883, 7.493, 8.402], [3.593, 0.827, 5.316], [8.239, 4.066, 9.88], [1.153, 3.615, 16.759], [6.257, 3.718, 11.983], [1.544, 5.079, 7.27], [6.196, 0.616, 5.401], [9.56, 2.127, 15.579], [8.532, 7.137, 14.532], [10.24, 7.735, 10.03], [0.556, 6.672, 5.543], [9.348, 0.331, 9.713], [2.066, 9.013, 10.707], [10.387, 0.167, 5.669], [2.803, 8.039, 6.048], [2.924, 4.26, 7.039], [6.11, 0.921, 12.196], [10.269, 0.291, 7.279], [2.553, 2.678, 21.134], [8.468, 0.903, 21.138], [6.061, 4.437, 22.087], [0.802, 0.283, 14.391], [1.786, 6.183, 23.064], [5.04, 6.197, 20.401], [3.478, 0.82, 15.177], [9.778, 6.815, 16.066], [7.6, 1.347, 15.384], [5.848, 6.08, 18.38], [5.437, 8.115, 18.072], [8.503, 8.034, 21.141], [9.471, 0.934, 22.842], [3.446, 2.606, 17.748], [2.997, 0.748, 19.318], [6.059, 0.936, 22.095], [8.257, 2.684, 23.189], [3.116, 7.935, 23.026], [6.949, 6.189, 21.469], [0.781, 6.406, 14.627], [9.89, 5.929, 18.581], [1.786, 9.68, 23.068], [4.026, 7.954, 21.183], [6.95, 2.686, 21.47], [1.518, 2.433, 18.947], [8.255, 6.179, 23.184], [3.656, 4.037, 15.379], [7.441, 6.596, 19.555], [7.667, 9.683, 19.427], [10.113, 9.704, 18.452], [9.473, 4.435, 22.829], [2.711, 0.758, 12.583], [5.814, 2.775, 18.199], [3.112, 0.933, 23.015], [0.034, 2.677, 22.126], [2.66, 9.335, 17.341], [6.949, 9.687, 21.472], [8.452, 4.416, 20.952], [2.579, 6.152, 21.192], [8.255, 9.681, 23.195], [0.034, 6.182, 22.128], [0.033, 9.68, 22.137], [6.059, 7.936, 22.096], [0.746, 4.43, 23.902], [3.807, 4.416, 21.023], [4.023, 0.918, 21.169], [6.742, 9.47, 17.584], [10.331, 10.469, 16.369], [3.046, 4.623, 17.119], [4.654, 4.466, 18.602], [9.471, 7.935, 22.838], [9.102, 7.891, 19.181], [3.114, 4.436, 23.014], [3.075, 7.997, 19.411], [8.411, 0.499, 17.162], [2.521, 9.663, 21.219], [5.434, 0.586, 17.81], [2.08, 4.441, 19.332], [3.503, 0.675, 17.157], [5.018, 9.695, 20.669], [0.746, 0.935, 23.911], [9.101, 0.979, 19.219], [1.276, 0.972, 17.367], [6.419, 2.531, 16.311], [0.538, 0.922, 19.951], [1.785, 2.682, 23.062], [0.745, 7.929, 23.909], [5.004, 2.658, 20.462], [1.596, 9.631, 19.291], [8.254, 7.855, 17.3], [7.328, 2.229, 19.425], [9.905, 2.888, 18.847], [6.755, 9.688, 15.577], [1.3, 6.194, 19.284], [3.063, 10.482, 11.018], [7.702, 8.748, 14.295], [7.164, 4.484, 18.129], [7.243, 8.75, 12.52], [2.563, 10.195, 14.076], [3.002, 3.049, 13.667], [0.676, 3.589, 14.059], [9.402, 5.168, 12.936], [3.427, 7.677, 17.599], [7.288, 0.929, 11.098], [6.672, 0.933, 13.674], [1.927, 6.415, 17.514], [8.825, 4.427, 19.026], [10.42, 9.271, 12.273], [0.568, 7.836, 19.807], [0.146, 8.597, 16.085], [4.392, 6.259, 16.859], [8.984, 10.17, 14.416]]}, "structure_after_r2SCAN": {"cell_angstrom": [10.5, 10.5, 29.0], "elements": "O O Si O Si Si Si O O O O Si O O O O O O O Si O Si O Si O Si Si O O Si O Si O O O O O Si O O Si O Si Si O O Si O O O O Si Si O O O Si O Si O O O O O O O O Si O Si Si O O O O O Hf O O Hf Hf Hf O O Hf O O O O O Hf O O Hf Hf Hf Hf O O O O O Hf O Hf O O O Hf O O O O O O O Hf Hf Hf Hf Hf O Hf Hf O O O O O O Hf O O Hf O O O Hf O O Hf O O O O Ga Ga Ga O O Ga La O La Ga O O O Ga O O O O O", "tags": "10101110010010010110101010010010010000111011101000000100111001110110001011212111111121122221121212111121122121122222111111212111111121111221111111111111111111111111", "positions_angstrom": [[3.504, 1.202, 9.872], [4.858, 1.587, 7.558], [4.953, 6.825, 9.413], [4.294, 5.002, 6.636], [8.812, 1.221, 10.908], [10.083, 10.245, 13.226], [1.762, 6.695, 13.458], [9.667, 4.363, 6.04], [8.791, 8.791, 8.184], [8.752, 5.258, 10.635], [9.619, 6.216, 7.704], [8.195, 3.984, 6.661], [4.113, 5.982, 10.518], [8.882, 0.385, 5.089], [7.023, 5.058, 6.305], [7.509, 3.513, 12.867], [2.601, 3.229, 5.824], [9.083, 2.754, 10.537], [6.622, 3.723, 10.35], [2.325, 1.642, 5.925], [2.454, 8.072, 13.872], [7.65, 1.052, 5.935], [2.952, 5.619, 13.003], [9.894, 7.629, 8.44], [9.427, 4.375, 15.53], [5.708, 5.776, 6.893], [1.197, 8.036, 6.164], [0.968, 6.774, 12.014], [0.794, 8.129, 7.762], [0.125, 5.529, 6.61], [5.813, 7.956, 10.195], [8.999, 10.402, 8.189], [2.305, 1.253, 7.528], [5.239, 2.195, 12.023], [0.942, 1.291, 5.182], [7.701, 0.554, 7.487], [5.988, 5.991, 8.48], [3.509, 1.893, 8.435], [5.079, 9.961, 11.684], [4.895, 7.38, 12.576], [4.284, 5.943, 12.136], [0.524, 9.231, 5.312], [5.81, 8.43, 11.733], [-0.104, 3.059, 15.429], [9.581, 0.976, 12.318], [8.339, 3.732, 8.258], [0.749, 8.131, 11.137], [3.242, 3.494, 8.444], [4.696, 9.592, 7.001], [5.389, 7.23, 6.231], [7.774, 2.646, 5.882], [4.857, 0.524, 6.3], [4.173, 8.086, 6.908], [5.192, 4.671, 12.47], [3.883, 7.493, 8.402], [3.593, 0.827, 5.316], [8.19, 3.981, 9.872], [1.007, 3.094, 16.629], [6.233, 3.548, 11.923], [1.544, 5.079, 7.27], [6.196, 0.616, 5.401], [9.41, 1.716, 15.48], [8.524, 6.742, 14.369], [10.228, 7.642, 10.007], [0.556, 6.672, 5.543], [9.366, 0.313, 9.702], [2.13, 8.81, 10.632], [10.387, 0.167, 5.669], [2.803, 8.039, 6.048], [2.924, 4.26, 7.039], [6.055, 0.778, 12.11], [10.269, 0.291, 7.279], [2.393, 2.108, 20.978], [8.304, 0.306, 20.998], [5.902, 3.84, 21.938], [0.743, -0.005, 14.348], [1.628, 5.586, 22.915], [4.894, 5.605, 20.253], [3.483, 0.32, 15.086], [9.742, 6.371, 15.946], [7.491, 0.92, 15.313], [5.691, 5.525, 18.226], [5.322, 7.56, 17.847], [8.346, 7.451, 21.0], [9.313, 0.337, 22.692], [3.278, 2.053, 17.647], [2.868, 0.162, 19.199], [5.901, 0.339, 21.945], [8.099, 2.087, 23.039], [2.957, 7.338, 22.876], [6.79, 5.592, 21.32], [0.728, 5.99, 14.442], [9.722, 5.376, 18.464], [1.628, 9.083, 22.918], [3.866, 7.355, 21.036], [6.791, 2.088, 21.32], [1.382, 1.872, 18.847], [8.097, 5.582, 23.035], [3.517, 3.5, 15.262], [7.267, 6.065, 19.403], [7.522, 9.105, 19.277], [9.987, 9.15, 18.319], [9.314, 3.838, 22.68], [2.601, 0.483, 12.492], [5.654, 2.22, 18.1], [2.953, 0.335, 22.866], [-0.124, 2.08, 21.976], [2.525, 8.802, 17.221], [6.791, 9.089, 21.323], [8.296, 3.843, 20.804], [2.446, 5.563, 21.075], [8.096, 9.083, 23.045], [-0.125, 5.585, 21.979], [-0.125, 9.083, 21.988], [5.9, 7.339, 21.946], [0.588, 3.833, 23.752], [3.659, 3.839, 20.894], [3.875, 0.317, 21.024], [6.618, 8.94, 17.419], [10.218, 9.988, 16.261], [2.874, 4.069, 16.99], [4.498, 3.916, 18.442], [9.313, 7.338, 22.688], [8.947, 7.336, 19.046], [2.955, 3.839, 22.864], [2.917, 7.352, 19.235], [8.299, -0.006, 17.056], [2.377, 9.049, 21.071], [5.312, 0.041, 17.687], [1.921, 3.91, 19.177], [3.378, 0.139, 17.034], [4.867, 9.095, 20.513], [0.587, 0.338, 23.762], [8.965, 0.415, 19.096], [1.166, 0.44, 17.272], [6.268, 2.052, 16.228], [0.399, 0.347, 19.834], [1.626, 2.084, 22.913], [0.586, 7.332, 23.76], [4.848, 2.072, 20.319], [1.459, 9.064, 19.144], [8.187, 7.348, 17.133], [7.187, 1.655, 19.302], [9.765, 2.326, 18.731], [6.675, 9.239, 15.422], [1.138, 5.646, 19.09], [3.086, 10.315, 10.907], [7.693, 8.349, 14.169], [7.011, 3.924, 18.036], [7.227, 8.553, 12.418], [2.471, 9.863, 13.952], [2.886, 2.735, 13.45], [0.581, 3.151, 13.933], [9.387, 4.856, 12.849], [3.248, 7.128, 17.405], [7.241, 0.839, 11.022], [6.59, 0.664, 13.58], [1.69, 5.882, 17.292], [8.684, 3.858, 18.884], [10.48, 9.096, 12.195], [0.413, 7.269, 19.664], [0.086, 8.155, 15.894], [4.194, 5.702, 16.729], [8.932, 9.803, 14.316]]}, "run_times": ["melt and quench of 2 cells with the learned potential PET-MAD, 64 runs (164 atoms): 2,254 to 5,695 s each on 4 vCPUs (AMD EPYC, Intel Xeon).", "r²SCAN relaxation, 128 runs (164 atoms): 129 to 1,368 s each on 16 vCPUs (AMD EPYC, Intel Xeon).", "HSE06 single point, 4 runs (164 atoms): 398 to 776 s each on 16 vCPUs (AMD EPYC)."]}